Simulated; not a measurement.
{"formula": "Ca6SbAs3", "space_group": "Cmc2_1", "property": "refractive index and optical absorption", "method": {"name": "r²SCAN+rVV10 by independent particles, moved to HSE06's gap, without excitons, local fields, phonons or spin–orbit coupling", "program": "dft", "known_error": "In our tests on 54 crystals with direct gaps over 1.2 eV, it missed the refractive index measured below the gap by 3% on average, while Abbe numbers were about a quarter too high, and absorption near the edge was often only half the measured."}, "notes": ["If p, d or f levels of Sb form a band edge, spin–orbit coupling mixes them, which can shrink the spread between polarisations.", "The onsets share the error of HSE06's gap. In our tests on 150 semiconductors to which it gave 1 to 4 eV, HSE06 missed the measured gap by 0.3 eV on average, and was up to about 1 eV too narrow in ionic ones.", "The remaining notes are on the crystal's structure and ground state.", "Without spin–orbit coupling, a narrow gap in r²SCAN+rVV10 of a compound of Sb, Te, Hg or Tl can be too wide as well as too narrow."], "caution": "Some of these results are doubtful; see the notes after them.", "values": {"refractive_index_at_long_wavelengths": 2.82, "electronic_permittivity": 7.94, "refractive_index_at_589_nm": 3.28, "refractive_index_at_589_nm_by_polarisation": {"along a": 3.19, "along b": 3.21, "along c": 3.49}, "birefringence_at_long_wavelengths": 0.097, "birefringence_at_589_nm": 0.297, "abbe_number": null, "onset_of_direct_absorption_at_1_per_μm_eV": 1.43, "onset_above_band_gap_eV": 0.13, "onset_of_direct_absorption_at_10_per_μm_eV": 1.93, "direct_absorption_at_589_nm_per_μm": 16, "efficiency_of_an_ideal_solar_cell_0.5_μm_thick_by_direct_absorption_percent": 29.0}, "structure": {"cell": {"a": 11.137, "b": 14.524, "c": 7.53}, "sites": [["Ca", "4a", 0, 0.0139, 0], ["Ca", "4a", 0, 0.2181, 0.3364], ["Ca", "8b", 0.1659, 0.4769, 0.4245], ["Ca", "8b", 0.1786, 0.2726, 0.9651], ["Sb", "4a", 0, 0.1726, 0.7197], ["As", "4a", 0, 0.3989, 0.152], ["As", "8b", 0.1963, 0.1077, 0.2127]], "relaxed_in": "r²SCAN+rVV10", "starting_structure": "a calculated one from the Alexandria database"}, "ground_state": {"method": "r²SCAN+rVV10", "program": "dft", "energy_above_hull_meV_per_atom": 86, "magnetic_order": "none"}, "notes_on_the_results": {"notes": ["Every transition is moved up by 0.17 eV, which makes the least direct gap 1.38 eV, as in HSE06. The band gap in HSE06 is 1.30 eV, and without phonons nothing is absorbed between the two.", "The transition across r²SCAN+rVV10's least direct gap, at Γ, is allowed: its Kane energy 2|p|²/m is 1.49 eV, as a mean over polarisations (4.5 along a, 0.00 along b and 0.00 along c).", "Some polarisation reaches 1 per μm at 1.39 eV, and at 1.68 eV all of them do, a spread of 0.29 eV. By axis, it is first reached at 1.39 eV along a, 1.50 eV along b and 1.68 eV along c.", "Up to 8 eV, the mean ε₂, smoothed by 0.1 eV, has a peak of 11 at 3.3 eV.", "Light of 589 nm lies above the direct gap, so the index there is the real part of a complex one, which we haven't tested and which can change fast with the wavelength. The mean index doesn't rise from 656 nm to 486, where it is 3.51 and 3.47, so it has no Abbe number.", "Sunlight (AM1.5G) offers 35.8 mA/cm² above the band gap of 1.30 eV, of which a film 500 nm thick on a mirror, with no reflection at its front, absorbs 31.4 by direct transitions. With only the radiative loss of a perfect absorber with that gap, a film's efficiency would be 29.0%.", "Spin–orbit coupling, which is left out, narrows the least direct gap by 0.08 eV, and may move the onsets by as much."]}, "run_times": {"this_property": ["HSE06 single point with band energies (20 atoms, 36 k-points, bands at 7 k-points): 63 s on 32 vCPUs (AMD EPYC).", "r²SCAN+rVV10 single point with independent-particle optics (20 atoms, 36 k-points, 287 bands, k·p interpolation between the k-points): 4.1 min on 4 vCPUs (AMD EPYC).", "r²SCAN+rVV10 single point with independent-particle optics (20 atoms, 36 k-points, 1 k-point for the optics, 92 empty bands): 2.0 min on 4 vCPUs (AMD EPYC).", "Together these used 58 vCPU-minutes."]}}